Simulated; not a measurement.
{"formula": "TiVCAs", "space_group": "P-6m2", "property": "relaxed structure and formation energy", "method": {"name": "r²SCAN", "program": "dft", "known_error": "On compounds other than oxides and halides in our tests, it missed measured formation enthalpies by 0.06 eV per atom and volumes by 1.6% on average. Its competing phases and elements may have used any of our builds. Put on one zero, their energies agreed within 0.13 meV per atom in nine of ten, but about one magnetic run in fifty ended in another state."}, "notes": ["A learned potential took the relaxation's first steps, and DFT finished it. No distortion of lower symmetry was looked for, except any that an order of spins or orbitals brings, so the crystal may be unstable against one.", "The hull is built from a list of measured and predicted phases of these elements, in the same method. Most of those were relaxed by a learned potential and then loosely by DFT, which in a few left the potential's cell as it was.", "In our tests the cohesive energies of 22 transition metals missed by 0.4 eV per atom on average, and a compound carries its elements' errors in proportion.", "The states at the Fermi level are averaged over about 0.1 eV.", "A label such as As1 counts that element's sites, in the structure's order.", "The formation energy is relative to ω-Ti (lower in r²SCAN than its usual form), bcc V, graphite and black As (not its usual form).", "Our list of phases has no other structure of this formula, so none was compared."], "structure": {"cell": {"a": 3.158, "c": 11.546}, "sites": [["Ti", "2g", 0, 0, 0.3384], ["V", "2h", "1/3", "2/3", 0.1514], ["C", "2i", "2/3", "1/3", 0.2415], ["As", "1a", 0, 0, 0], ["As", "1d", "1/3", "2/3", 0.5]], "relaxed_in": "r²SCAN", "before_relaxation": {"source": "a calculated one from the Open Quantum Materials Database", "space_group": "P-6m2", "cell": {"a": 3.15, "c": 11.7}, "sites": [["Ti", "2g", 0, 0, 0.337], ["V", "2h", "1/3", "2/3", 0.1524], ["C", "2i", "2/3", "1/3", 0.2404], ["As", "1a", 0, 0, 0], ["As", "1d", "1/3", "2/3", 0.5]]}}, "values": {"formation_energy_eV_per_atom": -0.826, "energy_above_hull_meV_per_atom": 7, "cohesive_energy_eV_per_atom": 5.79, "band_gap_eV": 0.0, "states_at_fermi_level_per_eV_per_atom": 0.33, "unenhanced_sommerfeld_coefficient_mJ_per_K2_per_mol_of_atoms": 0.78, "density_g_per_cm3": 6.19, "volume_Å3_per_atom": 12.47, "magnetic_order": "none", "dimensions_of_bonding": 3, "is_polar": false, "nearest_neighbours_Å": {"V–C": 2.1, "Ti–C": 2.14, "V–As": 2.53, "Ti–As": 2.61}, "neighbours": {"Ti": "3 C at 2.14 Å, 3 As at 2.61 Å, 3 V at 2.83 Å and 6 Ti at 3.16 Å [TiC₃As₃ octahedron, angles 75 to 95°]", "V": "3 C at 2.10 Å, 3 As at 2.53 Å, 3 Ti at 2.83 Å and 6 V at 3.16 Å [VC₃As₃ octahedron, angles 77 to 98°]", "C": "3 V at 2.10 Å and 3 Ti at 2.14 Å", "As1": "6 V at 2.53 Å", "As2": "6 Ti at 2.61 Å"}, "lowest_mixture_of_other_formulas": [{"formula": "TiAs", "space_group": "P6_3/mmc", "share_of_atoms": 0.5, "formation_energy_eV_per_atom": -1.06, "structure_is_from": "the Materials Project"}, {"formula": "V6C5", "space_group": "P3_112", "share_of_atoms": 0.458, "formation_energy_eV_per_atom": -0.662, "structure_is_from": "the Materials Project"}, {"formula": "C", "share_of_atoms": 0.042}], "energy_above_that_mixture_meV_per_atom": 7}, "notes_on_the_results": {"notes": ["Through its 3 C and 3 As, Ti shares a face with 1 Ti, edges with 6 Ti and 3 V, and corners with 6 Ti (Ti–As–Ti 139°) and 3 V. Through its 3 C and 3 As, V shares a face with 1 V, edges with 3 Ti and 6 V, and corners with 3 Ti and 6 V (V–As–V 138°).", "No lower state came from starting with parallel or opposed spins."]}, "run_times": {"relaxation_and_ground_state": ["The learned potential PET-OMat, first guess at the structure, which DFT may not use (8 atoms): 7 s on 4 vCPUs (AMD EPYC).", "r²SCAN single point, 10 runs: from 7 s (8 atoms, 128 k-points, spin-polarised) to 60 s (16 atoms, 242 k-points, spin-polarised, light settings) on 4 vCPUs, summing to 3.8 min.", "r²SCAN single point, 2 runs (16 atoms, 288 k-points, spin-polarised, light settings): 26 to 34 s each on 16 vCPUs.", "r²SCAN relaxation (8 atoms, 576 k-points, 6 steps): 45 s on 4 vCPUs (Intel Xeon).", "r²SCAN single point with band energies (8 atoms, 588 k-points, bands at 204 k-points): 45 s on 4 vCPUs (Intel Xeon).", "Together these used 38 vCPU-minutes."]}}